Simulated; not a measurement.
{"formula": "Rb2NaTlAs2", "space_group": "Ibam", "property": "relaxed structure and formation energy", "method": {"name": "r²SCAN+rVV10", "program": "dft"}, "notes": ["A learned potential took the relaxation's first steps, and DFT finished it. No distortion of lower symmetry was looked for, except any that an order of spins or orbitals brings, so the crystal may be unstable against one.", "The values with spin–orbit coupling rest on a further run, with no atom moved. All the others leave it out.", "The hull is built from a list of measured and predicted phases of these elements, in the same method. Most of those were relaxed by a learned potential and then loosely by DFT, which in a few left the potential's cell as it was.", "Without spin–orbit coupling, which lowers free atoms of Tl, Pb, Bi and Po, the cohesive energy is too high.", "The formation energy is relative to bcc Rb, bcc Na, hcp Tl and grey As.", "Our list of phases has no other structure of this formula, so none was compared.", "Without spin–orbit coupling, a narrow gap in r²SCAN+rVV10 of a compound of Sb, Te, Hg or Tl can be too wide as well as too narrow."], "caution": "Some of these results are doubtful; see the notes after them.", "structure": {"cell": {"a": 6.854, "b": 15.815, "c": 6.939}, "sites": [["Rb", "8j", 0.2404, 0.1732, 0], ["Na", "4a", 0, 0, 0.25], ["Tl", "4b", 0.5, 0, 0.25], ["As", "8j", 0.225, 0.4006, 0]], "relaxed_in": "r²SCAN+rVV10", "before_relaxation": {"source": "a calculated one from the Open Quantum Materials Database", "space_group": "Ibam", "cell": {"a": 6.928, "b": 16.166, "c": 7.047}, "sites": [["Rb", "8j", 0.2421, 0.1734, 0], ["Na", "4a", 0, 0, 0.25], ["Tl", "4b", 0.5, 0, 0.25], ["As", "8j", 0.2242, 0.4007, 0]]}}, "values": {"formation_energy_eV_per_atom": -0.509, "energy_above_hull_meV_per_atom": 0, "cohesive_energy_eV_per_atom": 2.39, "band_gap_eV": 0.65, "gap_is_direct": false, "least_direct_gap_eV": 0.71, "density_g_per_cm3": 4.84, "volume_Å3_per_atom": 31.34, "magnetic_order": "none", "formation_energy_with_spin_orbit_eV_per_atom": -0.511, "band_gap_with_spin_orbit_eV": 0.61, "least_direct_gap_with_spin_orbit_eV": 0.67, "dimensions_of_bonding": 3, "is_polar": false, "nearest_neighbours_Å": {"Tl–As": 2.8, "Na–As": 3.01, "Rb–As": 3.52}, "neighbours": {"Rb": "5 As at 3.52 to 3.72 Å, 2 Na at 3.64 Å and 2 Tl at 3.70 Å [1 more As at 4.32 Å]", "Na": "4 As at 3.01 Å and 2 Tl at 3.43 Å [NaAs₄ tetrahedron, angles 102 to 117°]", "Tl": "4 As at 2.80 Å and 2 Na at 3.43 Å [TlAs₄ tetrahedron, angles 104 to 113°]", "As": "2 Tl at 2.80 Å, 2 Na at 3.01 Å and 5 Rb at 3.52 to 3.72 Å"}, "shortest_distances_of_other_pairs_Å": {"Na–Na": 3.47, "Tl–Tl": 3.47}, "lowest_mixture_of_other_formulas": [{"formula": "Rb3Tl3As2", "space_group": "Cmcm", "share_of_atoms": 0.444, "formation_energy_eV_per_atom": -0.358, "structure_is_by_analogy": true}, {"formula": "RbAs", "space_group": "P2_12_12_1", "share_of_atoms": 0.333, "formation_energy_eV_per_atom": -0.577, "structure_is_from": "the Materials Project"}, {"formula": "Na3As", "space_group": "P6_3/mmc", "share_of_atoms": 0.222, "formation_energy_eV_per_atom": -0.544, "structure_is_from": "the Materials Project"}], "energy_above_that_mixture_meV_per_atom": -36}, "notes_on_the_results": {"notes": ["With a gap as narrow as this crystal's, r²SCAN+rVV10 can put the wrong valley lowest, as it does in Ge.", "Through its 4 As, Na shares edges with 2 Na and 2 Tl, and corners with 4 Tl. Through its 4 As, Tl shares edges with 2 Na and 2 Tl, and corners with 4 Na. That count leaves out Rb.", "The relaxed crystal is itself among the listed phases, one from Alexandria.", "No moments survive from a start with parallel spins.", "The band gap is indirect, from the zone-boundary point k = (0, 1, 0) to Γ. The least direct gap lies at Γ. Here k is in the reciprocal axes of the conventional cell."], "on_the_method": {"known_error": "On compounds with a large volume per atom in our tests, it missed measured formation enthalpies by 0.06 eV per atom and volumes by 1.7% on average. Its competing phases and elements may have used any of our builds. Put on one zero, their energies agreed within 0.13 meV per atom in nine of ten, but about one magnetic run in fifty ended in another state."}}, "run_times": {"relaxation_and_ground_state": ["The learned potential PET-MAD, first guess at the structure, which DFT may not use (12 atoms): 15 s on 4 vCPUs (AMD EPYC).", "r²SCAN+rVV10 single point, 3 runs (12 atoms): from 16 s (32 k-points) to 27 s (120 k-points) on 4 vCPUs (Intel Xeon), summing to 63 s.", "r²SCAN+rVV10 relaxation (12 atoms, 72 k-points, 5 steps): 18 s on 16 vCPUs (Intel Xeon).", "r²SCAN+rVV10 single point with band energies (12 atoms, 64 k-points, bands at 80 k-points): 13 s on 16 vCPUs (Intel Xeon).", "r²SCAN+rVV10 single point with band energies (12 atoms, 64 k-points, bands at 15 k-points): 29 s on 4 vCPUs (Intel Xeon).", "r²SCAN+rVV10+SOC single point with band energies (12 atoms, 32 k-points, bands at 10 k-points): 12 s on 16 vCPUs (Intel Xeon).", "Together these used 19 vCPU-minutes."]}}